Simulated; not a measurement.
{"formula": "Mn6SbO12", "space_group": "R-3", "property": "Mössbauer parameters", "of": {"nucleus": "121Sb"}, "method": {"name": "r²SCAN", "program": "dft", "known_error": "In our tests its isomer shifts missed 16 measured ones by 0.5 mm/s on average, and its quadrupole couplings missed 83 measured ones of various elements, three of them Sb's, by 10% in the median."}, "notes": ["The parameters are for atoms at rest. Velocities are for the γ ray of 37.13 keV. They are calculated without the U, on the structure and in the magnetic order that r²SCAN+U gave. The coupling is eQVzz, for the ground level's tabulated quadrupole moment Q of −543 mb (Stone, IAEA, INDC(NDS)-0833, 2021).", "The hyperfine field rests on the calculated magnetic order, leaves out its orbital and dipolar parts, and isn't given as a value. At Sb in Pd₂MnSb it was 15% too large (Phys. Rev. C 13, OSTI 7362589).", "The isomer shift is against InSb, from the density at the nucleus by a straight line that is fitted to the measured shifts of 16 sites. In our tests that line put InSb itself at +0.47 mm/s, and not at zero. How well it ranks similar crystals hasn't been tested.", "Spin–orbit coupling is left out, which can move the gradients at and beside Sb. In our tests it moved some heavy elements' by next to nothing, and Bi's in Bi₂Se₃ by over half.", "The gradients are those of the magnetic state, whose order, uneven filling of the orbitals or slight distortion can give a site a gradient or an asymmetry that the structure's symmetry forbids.", "The remaining notes are on the crystal's structure and ground state.", "r²SCAN+U can choose the wrong magnetic order, or give one to a crystal that really has none.", "With a U, an order of the d orbitals can distort a crystal far more than it really does."], "caution": "The crystal's structure or ground state is in some doubt; see the notes after the results.", "values": {"sites": {"Sb": {"isomer_shift_mm_per_s": 7.87, "quadrupole_coupling_mm_per_s": -0.89, "Vzz_1e21_V_per_m2": 2.03, "asymmetry": 0, "Vzz_axis": "along c", "contact_hyperfine_field_T": null}}}, "structure": {"cell": {"a": 8.813, "c": 17.822}, "sites": [["Mn", "18f", 0.0083, 0.7707, 0.4317], ["Mn", "18f", 0.0576, 0.8006, 0.9109], ["Sb", "6c", 0, 0, 0.272], ["O", "18f", 0.0027, 0.1927, 0.6724], ["O", "18f", 0.0119, 0.2325, 0.4551], ["O", "18f", 0.0451, 0.8428, 0.0724], ["O", "18f", 0.05, 0.8439, 0.7924]], "relaxed_in": "r²SCAN+U (U = 1.7 eV on Mn)", "starting_structure": "a calculated one from the Alexandria database"}, "ground_state": {"method": "r²SCAN+U", "program": "dft", "energy_above_hull_meV_per_atom": 64, "magnetic_order": "ferromagnetic", "kind_of_order_is_decided_in_this_method": false}, "notes_on_the_results": {"notes": ["At Sb the calculation gives a contact hyperfine field of +53.5 T, counted as positive along the crystal's net spin moment.", "By Löwdin's projections, Sb's valence shell holds 0.99 s and 1.79 p electrons, of which the p orbital along the axis of Vzz holds 0.59 electrons, and the two across it 0.60 each on average. These counts move charge from anions to cations, so they compare only between sites with like neighbours, and to about 0.03 electron. In our tests an imbalance of under 0.2 electron followed the gradient poorly. In a few test crystals an s electron was worth about −19 mm/s of shift, and a p electron +1.", "The remaining notes are on the crystal's structure and ground state.", "The crystal's relaxation began in space group R-3 with 19 atoms in the primitive cell, and didn't keep that symmetry.", "The magnetic order is undecided, since the lowest states are too close to rank with confidence.", "The electrons with a U may settle in several states, and this is the lowest that a search found in this cell.", "The ground state's Fermi level lies about 0.2 eV below a gap of about 0.4 eV, with 2 holes between them for every 38 atoms.", "The crystal comes out as a metal with its U, which suits insulators: a U favours moments, and an order of charges or orbitals that would open a gap can be missed."]}, "run_times": {"this_property": ["r²SCAN single point, 3 runs (76 atoms, spin-polarised): from 71 s (16 k-points) to 15 min (196 k-points) on 16 vCPUs (AMD EPYC), summing to 30 min.", "r²SCAN single point with electric field gradients, 2 runs (76 atoms, spin-polarised): 5.2 min (81 k-points) and 9.1 min (196 k-points) on 16 vCPUs (AMD EPYC).", "Together these used 12 vCPU-hours."]}}